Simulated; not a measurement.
{"formula": "LaPtGe3", "space_group": "I4mm", "property": "orbital make-up of the electronic states", "method": {"name": "r²SCAN, with Löwdin's projections of the states", "program": "our DFT code", "known_error": "In our tests on 61 crystals, our DFT code and VASP agreed within 0.05 eV on a centre and 1 point on a share nine times in ten, but another choice of orbitals often changes a share by 10 to 60% of itself, and typically moves a centre by 0.1 eV, or by 0.3 for an early metal's d and 0.7 for a metal's p."}, "notes": ["Our DFT code projects the states on free atoms' orbitals, made orthogonal by Löwdin's method, and our own script averages over energy, so counts and shares are approximate.", "A shell's centre is the mean energy of the middle 80% of its filled states, over all its element's atoms, and its marks are the means around their 10% and 90% points. Its count includes its share of the bonds, so a formally empty shell has one too.", "Energies are from the Fermi level, and states are counted down to −12 eV, or −17 for La 5d, Ge 4s and Ge 4p. A shell may have gaps between its marks, so its centre is a mean and needn't be a level. Weight in a distant band can pull a mark far out, and the centre too.", "Densities of states are of both spins, and are converged to about 5%, except beside narrow peaks and in dips. Those at the Fermi level are averaged over about 0.1 eV, so beside a steep edge they take in its tail.", "The rest of the states lies in shells that aren't named, such as most elements' outer s, or in no orbital, as between the atoms. Most metals' empty p shells aren't projected on, so their neighbours' counts and shares take in part of that weight.", "The d shell of La is wide enough to take in part of the neighbours' states, so its weight in the filled states and at the Fermi level can be too high.", "The f shell of La is empty in the free atom, so its count is mixed in from other states, and its weight in the filled states and at the Fermi level depends much on the projection.", "These states are calculated without spin–orbit coupling, which would split Pt 5d."], "values": {"filled_shells": {"La 5d": {"electrons_per_atom": 2.0, "centre_eV": -3.42, "lower_mark_eV": -9.4, "upper_mark_eV": -0.8}, "La 4f": {"electrons_per_atom": 0.2, "centre_eV": -1.72, "lower_mark_eV": -5.7, "upper_mark_eV": -0.2}, "Pt 5d": {"electrons_per_atom": 8.9, "centre_eV": -4.35, "lower_mark_eV": -6.1, "upper_mark_eV": -2.4}, "Ge 4s": {"electrons_per_atom": 1.4, "centre_eV": -8.8, "lower_mark_eV": -11.7, "upper_mark_eV": -2.7}, "Ge 4p": {"electrons_per_atom": 2.7, "centre_eV": -3.81, "lower_mark_eV": -8.3, "upper_mark_eV": -1.0}}, "states_at_the_fermi_level_per_eV_per_atom": 0.25, "mean_states_per_eV_per_atom_in_ranges_from_the_fermi_level": {"−1.5 to 0 eV": 0.33, "−0.3 to 0 eV": 0.33, "0 to 0.3 eV": 0.19, "0 to 1.5 eV": 0.47}, "shares_at_the_fermi_level_percent": {"Ge 4p": 48, "La 5d": 16, "Pt 5d": 12, "Ge 4s": 10, "La 4f": 8, "the rest": 6}, "states_at_the_fermi_level_per_eV_per_atom_of_its_element": {"La 5d": 0.2, "La 4f": 0.1, "Pt 5d": 0.15, "Ge 4s": 0.042, "Ge 4p": 0.2}}, "structure": {"cell": {"a": 4.541, "c": 9.847}, "sites": [["La", "2a", 0, 0, 0], ["Pt", "2a", 0, 0, 0.3454], ["Ge", "2a", 0, 0, 0.5958], ["Ge", "4b", 0, 0.5, 0.2387]], "relaxed_in": "r²SCAN", "starting_structure": "a calculated one from the Alexandria database"}, "ground_state": {"method": "r²SCAN", "program": "our DFT code", "energy_above_hull_meV_per_atom": 11, "magnetic_order": "none"}, "notes_on_the_results": {"notes": ["Within 1.5 eV of the Fermi level the density of states, per eV and atom and averaged over about 0.1 eV, is highest (1.28) at the upper end of that range. Within 1.5 eV of the Fermi level it is lowest (0.16) at +0.35 eV."]}, "run_times": {"this_property": ["Our DFT code, r²SCAN single point with density of states (5 atoms, 9×9×9 k-mesh, 16×16×16 k-mesh for the density of states): 58 s on 4 vCPUs (AMD EPYC)."]}}